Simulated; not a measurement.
{"formula": "Hf2Co2Al", "space_group": "Cmmm", "property": "orbital make-up of the electronic states", "method": {"name": "r²SCAN, with Löwdin's projections of the states", "program": "our DFT code", "known_error": "In our tests on 61 crystals, our DFT code and VASP agreed within 0.05 eV on a centre and 1 point on a share nine times in ten, but another choice of orbitals often changes a share by 10 to 60% of itself, and typically moves a centre by 0.1 eV, or by 0.3 for an early metal's d and 0.7 for a metal's p."}, "notes": ["Our DFT code projects the states on free atoms' orbitals, made orthogonal by Löwdin's method, and our own script averages over energy, so counts and shares are approximate.", "A shell's centre is the mean energy of the middle 80% of its filled states, over all its element's atoms, and its marks are the means around their 10% and 90% points. Its count includes its share of the bonds, so a formally empty shell has one too.", "Energies are from the Fermi level, and states are counted down to −12 eV, or −17 for Hf 5d and Al 3p. A shell may have gaps between its marks, so its centre is a mean and needn't be a level. Weight in a distant band can pull a mark far out, and the centre too.", "Densities of states are of both spins, and are converged to about 5%, except beside narrow peaks and in dips. Those at the Fermi level are averaged over about 0.1 eV, so beside a steep edge they take in its tail.", "The rest of the states lies in shells that aren't named, such as most elements' outer s, or in no orbital, as between the atoms. Most metals' empty p shells aren't projected on, so their neighbours' counts and shares take in part of that weight.", "These states are calculated without spin–orbit coupling, which would split Hf 5d.", "The remaining notes are on the crystal's structure and ground state.", "r²SCAN puts the magnetic metals Cr, Fe and Co too low in energy beside many of their compounds, so one that has been made can seem unstable, most of all where that element is among its competing phases.", "r²SCAN can give a metal moments that are too large, or that the real one lacks, and can choose the wrong order."], "values": {"filled_shells": {"Hf 5d": {"electrons_per_atom": 3.1, "centre_eV": -2.32, "lower_mark_eV": -4.5, "upper_mark_eV": -0.4}, "Co 3d": {"electrons_per_atom": 7.9, "centre_eV": -1.88, "lower_mark_eV": -3.3, "upper_mark_eV": -0.7}, "Al 3p": {"electrons_per_atom": 2.4, "centre_eV": -2.7, "lower_mark_eV": -5.9, "upper_mark_eV": -0.5}}, "states_at_the_fermi_level_per_eV_per_atom": 0.49, "mean_states_per_eV_per_atom_in_ranges_from_the_fermi_level": {"−1.5 to 0 eV": 1.25, "−0.3 to 0 eV": 0.84, "0 to 0.3 eV": 0.39, "0 to 1.5 eV": 0.54}, "shares_at_the_fermi_level_percent": {"Hf 5d": 43, "Co 3d": 32, "Al 3p": 12, "the rest": 13}, "states_at_the_fermi_level_per_eV_per_atom_of_its_element": {"Hf 5d": 0.53, "Co 3d": 0.39, "Al 3p": 0.28}}, "structure": {"cell": {"a": 4.021, "b": 12.888, "c": 3.121}, "sites": [["Hf", "4i", 0, 0.144, 0], ["Co", "4j", 0, 0.3147, 0.5], ["Al", "2c", 0.5, 0, 0.5]], "relaxed_in": "r²SCAN", "starting_structure": "a guess, made by putting other elements into a structure that a learned potential had relaxed, and scaling its cell"}, "ground_state": {"method": "r²SCAN", "program": "our DFT code", "energy_above_hull_meV_per_atom": 153, "magnetic_order": "antiferromagnetic"}, "notes_on_the_results": {"notes": ["Within 1.5 eV of the Fermi level the density of states, per eV and atom and averaged over about 0.1 eV, is highest (1.74) at −0.95 eV. Within 1.5 eV of the Fermi level it is lowest (0.37) at +0.25 eV.", "The remaining notes are on the crystal's structure and ground state.", "Another structure of this formula, one from Alexandria in space group Immm, lies 70 meV per atom below the crystal."]}, "run_times": {"this_property": ["Our DFT code, r²SCAN single point with density of states (10 atoms, 297 k-points, 1,680-point k-mesh for the density of states, spin-polarised): 63 s on 16 vCPUs (Intel Xeon)."]}}